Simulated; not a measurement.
{"formula": "Tl2TcBr6", "space_group": "Fm-3m", "property": "refractive index and optical absorption", "method": {"name": "r²SCAN+rVV10 by independent particles, moved to HSE06's gap, without excitons, local fields, phonons or spin–orbit coupling", "program": "dft", "known_error": "We have no test on magnets, and in our tests on 54 other crystals with direct gaps over 1.2 eV, it missed the refractive index measured below the gap by 3% on average."}, "notes": ["Spin–orbit coupling, which is left out, may change the gap and this spectrum.", "The onsets share the error of HSE06's gap. In our one test on a magnet of a 4d or 5d metal HSE06's gap was about 2 eV wider than the measured one, and in 44 magnetic insulators of 3d metals it missed by 0.7 eV on average.", "The remaining notes are on the crystal's structure and ground state.", "Without a U, the gap in r²SCAN+rVV10 of a compound with moments on an open d shell can be several times too narrow.", "r²SCAN+rVV10 can choose the wrong magnetic order, or give one to a crystal that really has none."], "caution": "Some of these results are doubtful; see the notes after them.", "structure": {"cell": {"a": 10.226}, "sites": [["Tl", "8c", 0.25, 0.25, 0.25], ["Tc", "4a", 0, 0, 0], ["Br", "24e", 0.2451, 0, 0]], "relaxed_in": "r²SCAN+rVV10", "starting_structure": "a calculated one, made by putting other elements into a structure from the Materials Project or the Crystallography Open Database and relaxing it with the learned potential PET-OMat"}, "values": {"refractive_index_at_long_wavelengths": 2.32, "electronic_permittivity": 5.4, "refractive_index_at_589_nm": 2.53, "abbe_number": null, "onset_of_direct_absorption_at_1_per_μm_eV": 2.74, "onset_above_band_gap_eV": 0.3, "onset_of_direct_absorption_at_10_per_μm_eV": 2.83, "direct_absorption_at_589_nm_per_μm": 0, "efficiency_of_an_ideal_solar_cell_0.5_μm_thick_by_direct_absorption_percent": 8.4}, "ground_state": {"method": "r²SCAN+rVV10", "program": "dft", "energy_above_hull_meV_per_atom": 0, "magnetic_order": "antiferromagnetic"}, "notes_on_the_results": {"notes": ["Every transition is moved up by 0.77 eV, which makes the least direct gap 2.44 eV, as in HSE06. That is also its band gap.", "The transition across r²SCAN+rVV10's least direct gap is forbidden or nearly so: its Kane energy 2|p|²/m is under 0.01 eV. The first transition at that point whose mean Kane energy is 1 eV or more lies 0.73 eV higher.", "Direct absorption that is under 1 per μm, but can still matter in a thick piece, begins at the least direct gap of 2.44 eV.", "The polarisations' onsets lie close together: their spread, from where one reaches 1 per μm to where all do, is 0.05 eV.", "Up to 9 eV, the mean ε₂, smoothed by 0.1 eV, has peaks of 5.8 at 3.3 eV, 4.0 at 4.2 eV, 8.2 at 6.0 eV and 6.3 at 6.9 eV.", "The mean index rises by 0.2692 from 656 to 486 nm, for an Abbe number of 5.7, which doesn't count, since the crystal absorbs at or near those wavelengths.", "Sunlight (AM1.5G) offers 7.0 mA/cm² above the band gap of 2.44 eV, of which a film 500 nm thick on a mirror, with no reflection at its front, absorbs 4.3. With only the radiative loss of a perfect absorber with that gap, a film's efficiency would be 8.4%.", "In a magnet one shift for all transitions is crude, and those within an ion's own shell, which colour many such crystals, are missing. Its magnetic order, with its orbitals, has less symmetry than the given structure, and so adds to any difference between polarisations. Domains, or warmth, would average that part out. With Tl, spin–orbit coupling could lower the edge by anything from almost nothing to about 1.2 eV, and no value from this spectrum is corrected for that. If p, d or f levels of Tl form a band edge, spin–orbit coupling mixes them, which can brighten a weak or forbidden transition, though not one that parity forbids.", "The order of its spins splits polarisations that the given structure makes alike, so the spread of the onsets is unsure, and the birefringence may owe something to that order.", "The remaining notes are on the crystal's structure and ground state.", "In its magnetic order, a distortion strains the crystal by up to 0.2%, which is averaged out in the structure that is given."]}, "run_times": {"this_property": ["HSE06 single point with band energies (18 atoms, 18 k-points, bands at 4 k-points, spin-polarised): 25 s on 16 vCPUs (AMD EPYC).", "r²SCAN+rVV10 single point with independent-particle optics (18 atoms, 108 k-points, 187 bands, k·p interpolation between the k-points, spin-polarised): 63 s on 16 vCPUs (AMD EPYC).", "r²SCAN+rVV10 single point with independent-particle optics (18 atoms, 108 k-points, 1 k-point for the optics, 44 empty bands, spin-polarised): 22 s on 16 vCPUs (AMD EPYC).", "Together these used 29 vCPU-minutes."]}}